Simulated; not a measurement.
{"formula": "BaMgNiH4", "space_group": "P2_13", "property": "relaxed structure and formation energy", "method": {"name": "r²SCAN", "program": "dft", "known_error": "On compounds other than oxides and halides in our tests, it missed measured formation enthalpies by 0.06 eV per atom and volumes by 1.6% on average. Its competing phases and elements may have used any of our builds. Put on one zero, their energies agreed within 0.13 meV per atom in nine of ten, but about one magnetic run in fifty ended in another state."}, "notes": ["A learned potential took the relaxation's first steps, and DFT finished it. No distortion of lower symmetry was looked for, except any that an order of spins or orbitals brings, so the crystal may be unstable against one.", "The hull is built from a list of measured and predicted phases of these elements, in the same method. Most of those were relaxed by a learned potential and then loosely by DFT, which in a few left the potential's cell as it was.", "In our tests the cohesive energies of 22 transition metals missed by 0.4 eV per atom on average, and a compound carries its elements' errors in proportion.", "The formation energy leaves out zero-point energy, which matters with so much hydrogen.", "A label such as H1 counts that element's sites, in the structure's order.", "Our list of phases has no other structure of this formula, so none was compared.", "The gap in r²SCAN is typically 20 to 30% too narrow, by our tests."], "structure": {"cell": {"a": 7.098}, "sites": [["Ba", "4a", 0.3388, 0.3388, 0.3388], ["Mg", "4a", 0.6462, 0.6462, 0.6462], ["Ni", "4a", 0.0739, 0.0739, 0.0739], ["H", "4a", 0.9442, 0.9442, 0.9442], ["H", "12b", 0.0264, 0.5968, 0.2286]], "relaxed_in": "r²SCAN", "before_relaxation": {"source": "a guess, made by putting other elements into another crystal's structure, and relaxing or resizing it with learned potentials", "space_group": "P2_13", "cell": {"a": 7.136}, "sites": [["Ba", "4a", 0.3339, 0.3339, 0.3339], ["Mg", "4a", 0.6453, 0.6453, 0.6453], ["Ni", "4a", 0.0716, 0.0716, 0.0716], ["H", "4a", 0.9433, 0.9433, 0.9433], ["H", "12b", 0.027, 0.5981, 0.2304]]}}, "values": {"formation_energy_eV_per_atom": -0.496, "energy_above_hull_meV_per_atom": 0, "cohesive_energy_eV_per_atom": 3.03, "band_gap_eV": 1.77, "gap_is_direct": false, "least_direct_gap_eV": 1.93, "density_g_per_cm3": 4.17, "volume_Å3_per_atom": 12.77, "magnetic_order": "none", "dimensions_of_bonding": 3, "is_polar": false, "nearest_neighbours_Å": {"Ni–H": 1.58, "Mg–H": 2.19, "Ba–H": 2.64}, "neighbours": {"Ba": "12 H (3 at 2.64 and 9 at 2.96 to 3.15 Å)", "Mg": "6 H (3 at 2.19 and 3 at 2.20 Å)", "Ni": "4 H (3 at 1.58 and 1 at 1.59 Å) [NiH₄ tetrahedron]", "H1": "1 Ni at 1.59 Å and 3 Ba at 2.64 Å", "H2": "1 Ni at 1.58 Å, 2 Mg at 2.19 and 2.20 Å and 3 Ba (1 at 2.96, 1 at 2.98 and 1 at 3.15 Å)"}, "shortest_distances_of_other_pairs_Å": {"Mg–Ni": 2.58, "Ba–Ni": 3.26, "Ba–Mg": 3.71}, "lowest_mixture_of_other_formulas": [{"formula": "Ba2MgH6", "space_group": "P-3m1", "share_of_atoms": 0.643, "formation_energy_eV_per_atom": -0.571, "structure_is_from": "the Materials Project"}, {"formula": "Mg2NiH4", "space_group": "C2/c", "share_of_atoms": 0.25, "formation_energy_eV_per_atom": -0.297, "structure_is_from": "the Materials Project"}, {"formula": "Ni", "share_of_atoms": 0.107}], "energy_above_that_mixture_meV_per_atom": -55}, "notes_on_the_results": {"notes": ["Through its 12 H, Ba shares faces with 6 Ba, 4 Mg and 1 Ni, edges with 3 Mg and 3 Ni, and corners with 6 Ba and 3 Ni. Through its 6 H, Mg shares faces with 4 Ba, edges with 3 Ba and 3 Ni, and corners with 6 Mg (Mg–H–Mg 167°). Through its 4 H, Ni shares a face with 1 Ba, edges with 3 Ba and 3 Mg, and corners with 3 Ba.", "The formation energy is relative to bcc Ba, hcp Mg, ferromagnetic fcc Ni and H₂ molecules.", "The relaxed crystal is itself among the listed phases, one built by analogy with a form of SrMgNiH₄.", "No moments survive from a start with parallel spins.", "The band gap is indirect, from M to X. The least direct gap lies at a point near k = (0.39, 0.21, 0). Here k is in the reciprocal axes of the conventional cell."]}, "run_times": {"relaxation_and_ground_state": ["The learned potential PET-OMat, first guess at the structure, which DFT may not use (28 atoms): 8 s on 4 vCPUs (Intel Xeon).", "r²SCAN single point, 2 runs (28 atoms): 33 s (32 k-points, spin-polarised) and 33 s (108 k-points) on 4 vCPUs (Intel Xeon).", "r²SCAN relaxation (28 atoms, 32 k-points, 5 steps): 25 s on 4 vCPUs (Intel Xeon).", "r²SCAN single point with band energies, 3 runs (28 atoms, 32 k-points): from 36 s to 39 s (both of those: bands at 15 k-points) on 4 vCPUs (Intel Xeon), summing to 1.9 min.", "r²SCAN single point with band energies (28 atoms, 32 k-points, bands at 23 k-points): 6 s on 16 vCPUs (AMD EPYC).", "Together these used 16 vCPU-minutes."]}}